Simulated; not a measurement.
{"formula": "TlCuThSe3", "space_group": "Cmcm", "property": "band gap", "method": {"name": "HSE06, without phonons or spin–orbit coupling, but for the values that name the coupling", "program": "dft", "known_error": "In our tests on 80 compounds of Cu or Ag, HSE06 missed the measured gap by 0.35 eV on average, and was usually too narrow."}, "notes": ["HSE06's band edges were sought on its k-mesh, at points where the ground state's bands lie at or near their edges, and where its own levels pointed to a narrower gap. So a place that symmetry doesn't fix is usually taken from those bands, and is only rough.", "The change that spin–orbit coupling makes to the gap is from HSE06 made self-consistent with it.", "Coordinates of k are in the reciprocal axes of the conventional cell."], "structure": {"cell": {"a": 4.173, "b": 14.232, "c": 10.887}, "sites": [["Tl", "4c", 0, 0.2518, 0.25], ["Cu", "4c", 0, 0.5343, 0.25], ["Th", "4a", 0, 0, 0], ["Se", "4c", 0, 0.9328, 0.25], ["Se", "8f", 0, 0.367, 0.5664]], "relaxed_in": "r²SCAN+rVV10", "starting_structure": "a measured one from the Crystallography Open Database"}, "values": {"band_gap_eV": 2.26, "gap_type": "indirect", "valence_top_at": "Γ", "conduction_bottom_at": "zone-boundary point k = (0, 1, 0)", "least_direct_gap_eV": 2.42, "least_direct_gap_at": "near k = (0, 0.58, 0.08)", "band_gap_with_spin_orbit_eV": 2.23, "least_direct_gap_with_spin_orbit_eV": 2.39}, "ground_state": {"method": "r²SCAN+rVV10", "program": "dft", "energy_above_hull_meV_per_atom": 0, "band_gap_eV": 1.87, "band_gap_with_spin_orbit_eV": 1.85, "magnetic_order": "none"}, "run_times": {"this_property": ["HSE06 single point with band energies, 2 runs (12 atoms): 21 s (12 k-points, bands at 1 k-point) and 53 s (48 k-points, bands at 2 k-points) on 16 vCPUs (AMD EPYC).", "HSE06+SOC single point with band energies (12 atoms, 12 k-points, bands at 1 k-point): 1.8 min on 32 vCPUs (AMD EPYC).", "Together these used 76 vCPU-minutes."]}}